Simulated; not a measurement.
{"material": "amorphous SiO₂/largely crystalline HfO₂ with an oxide layer of 75% Nd and 25% Sr", "family": "dipole layers between amorphous silica and largely crystalline hafnia", "design": {"dopant": "Nd", "codopant": "Sr", "share": 25}, "added_cations_1e14_per_cm2": {"Nd": 5.44, "Sr": 1.81}, "method": "Learned potentials made this structure. NEP89 quenched the two films, and PET-MAD relaxed them, and then, with every mass set to 25 u, melted the middle of the stack at 5000 K, held it at 3200 K for 4.5 ps, cooled it to 1400 K in 9 ps and then to 100 K, and relaxed it. r²SCAN in our DFT code at 500 eV (PAW, Γ point, dipole correction) then relaxed it for up to 12 steps, towards 0.12 eV/Å. Atoms tagged 0 stayed where the potentials put them, and those tagged 2 moved as one body. The undoped stacks' and crystalline oxides' values were calculated beforehand in our DFT code, with the same PAW files. A threshold shift is the vacuum step of a blank, which is the same stack with a layer of HfO₂, less this stack's. The learned potential is poor for open 4f shells, so it melted La in place of Nd, and only the DFT relaxation tells the two apart. There Nd is trivalent, with its 4f electrons held in the core, so their levels are left out of the gap.", "check_against_measurements": "This method missed its check: for six elements, differences between mean shifts were 0.32 V off, where 0.25 was allowed and predicting no change gives 0.44. That supports a large change's direction, and not its size. The other quantities are unchecked. No measured shift was compared for Nd. Measured with Sr alone, in other stacks: the most negative of five caps of unknown dose (Kirsch et al., Applied Physics Letters, 2008), whose shifts were 0.25 to 0.6 V in size (Sivasubramani et al., VLSI Symposium 2007).", "limits": "There is no silicon channel, gate metal or fixed charge, and the layer was put at the interface by hand. The potentials have no explicit long-range electrostatics. PET-MAD's energies favour large dipoles more than r²SCAN's do, so it probably exaggerates differences between layers. The slab's free faces can set its gap. The melt's height is fixed by an assumed volume for each oxide, which the added thickness mostly repeats.", "note": "This is one small glass. Its step scatters from glass to glass by 0.6 to 1.2 V, depending on the layer, so only the mean of many is a prediction. A state's shares are as our DFT code divides it among the atoms, and another division would give other shares.", "caution": "Some of these results are doubtful; see the notes after them.", "zero_of_the_shifts": "The blank only adds HfO₂ to HfO₂, which should shift nothing, yet its vacuum step lies 0.26 ± 0.05 V from that of the stack with no layer, for an unknown cause. So the zero of these shifts is unsure by about that much, and those from the blank were mostly more negative than the measured ones.", "threshold_shift_of_all_cells_V": {"mean": -0.916, "standard_error": 0.079, "cells": 127, "mean_from_the_stack_with_no_layer": -0.652}, "r2SCAN": {"vacuum_step_hafnia_less_silica_eV": -0.453, "slab_gap_eV": 4.073, "highest_filled_state_shares": {"Si": 0.02, "O": 0.93, "Hf": 0.04, "Nd": 0.01, "Sr": 0.0}, "lowest_empty_state_shares": {"Si": 0.0, "O": 0.41, "Hf": 0.59, "Nd": 0.0, "Sr": 0.0}, "threshold_shift_V": -0.168, "largest_force_left_eV_per_angstrom": 0.067, "dopants": {"Nd": {"effective_coordination_number": 5.19, "oxygen_bond_angstrom": 2.393, "share_of_its_oxygens_on_Si": 0.65, "share_of_its_oxygens_on_Hf": 0.35}, "Sr": {"effective_coordination_number": 6.13, "oxygen_bond_angstrom": 2.513, "share_of_its_oxygens_on_Si": 0.92, "share_of_its_oxygens_on_Hf": 0.15}}, "Si_O_Si_bridges": 38, "oxygens_on_one_Si": 20, "O_O_bonds": 0}, "structure_from_the_learned_potentials": {"cell_angstrom": [10.5, 10.5, 30.0], "elements": "Si O O Si Si O O O O Si O O O Si O Si O Si O O O O Si O Si Si Si Si O O Si O O O Si Si Si Si O O O O Si O O O Si O O O O O O O O Si O O O O O O O O O Si O Si O Si O Si O O O Hf O O Hf O Hf Hf Hf O O Hf Hf O Hf O O O Hf O Hf O O O O O Hf Hf O O Hf O Hf O O O O O O Hf Hf O O Hf O O O O O Hf O Hf O O O Hf O Hf O O O Hf Hf O O Hf O O O O Nd O O O O O O Nd O O Sr Sr O O Nd Nd Nd Nd O", "tags": "0111101011101010110111000111001100110100100001010011111111011110001000012122112121212112222112111121222122111121111221221211222222122112121121211111111111111111111", "positions_angstrom": [[6.169, 8.598, 8.804], [1.983, 9.912, 13.871], [9.844, 3.29, 9.827], [1.864, 3.07, 13.076], [6.831, 5.8, 17.484], [3.147, 6.063, 7.045], [6.611, 5.742, 11.27], [7.966, 6.501, 6.301], [5.362, 8.266, 10.173], [8.041, 6.069, 11.938], [7.588, 6.099, 18.907], [3.481, 0.656, 8.464], [5.62, 4.675, 17.503], [1.668, 5.991, 7.735], [6.406, 8.657, 12.617], [1.436, 3.488, 6.436], [6.721, 10.217, 15.341], [5.729, 1.008, 15.166], [7.749, 8.847, 8.995], [8.614, 8.16, 15.549], [4.957, 1.426, 10.484], [1.674, 7.793, 11.722], [9.06, 3.06, 6.781], [9.16, 4.525, 7.426], [2.323, 1.757, 8.652], [10.181, 4.169, 11.135], [5.318, 5.286, 12.162], [0.99, 7.072, 10.482], [2.502, 4.258, 5.422], [5.231, 5.897, 5.645], [8.928, 7.933, 9.644], [0.583, 3.21, 12.055], [0.892, 1.212, 9.174], [1.892, 6.64, 9.214], [5.092, 8.28, 11.78], [10.311, 1.95, 15.002], [6.396, 6.218, 6.788], [3.596, 9.752, 13.836], [6.425, 4.864, 7.726], [9.197, 1.808, 7.815], [8.264, 6.59, 13.472], [5.918, 7.503, 7.644], [6.14, 3.351, 7.149], [2.119, 2.193, 7.1], [5.834, 2.175, 8.218], [2.92, 2.858, 9.695], [3.899, 4.96, 6.072], [4.005, 9.459, 12.242], [10.445, 3.09, 5.841], [4.702, 3.563, 6.4], [3.948, 8.46, 14.701], [2.964, 2.137, 12.218], [0.333, 5.638, 10.879], [2.426, 4.49, 13.431], [4.47, 6.762, 12.174], [3.918, 2.637, 10.981], [5.863, 4.998, 13.606], [9.268, 0.754, 10.478], [7.493, 2.953, 6.266], [0.141, 6.785, 14.652], [8.813, 4.616, 11.93], [10.48, 8.384, 9.993], [5.727, 1.893, 16.546], [9.209, 6.753, 8.632], [0.376, 6.528, 6.814], [5.028, 0.92, 8.883], [9.246, 1.531, 13.823], [9.854, 1.72, 9.297], [5.696, 10.062, 8.383], [9.309, 6.097, 7.184], [1.32, 4.409, 7.795], [9.357, 7.667, 14.211], [7.338, 10.08, 22.76], [5.951, 7.195, 17.324], [2.084, 2.344, 24.525], [5.588, 3.716, 23.05], [3.839, 3.757, 18.976], [2.038, 7.018, 17.212], [3.84, 6.299, 24.153], [7.867, 1.06, 18.664], [2.088, 3.714, 23.052], [7.138, 5.04, 20.538], [9.087, 8.966, 23.053], [9.148, 9.292, 20.843], [5.591, 5.154, 24.576], [7.508, 10.37, 20.379], [0.42, 10.487, 20.32], [7.336, 7.554, 22.568], [0.34, 6.301, 24.153], [0.335, 7.553, 22.568], [9.088, 7.595, 24.526], [5.641, 9.33, 20.933], [3.528, 5.446, 17.195], [5.59, 10.404, 24.576], [5.557, 2.663, 18.407], [4.211, 0.518, 14.704], [3.827, 6.526, 18.948], [7.898, 5.462, 16.345], [2.085, 7.594, 24.528], [10.408, 0.655, 16.01], [2.087, 8.965, 23.054], [7.34, 6.3, 24.152], [3.833, 7.553, 22.569], [6.366, 1.772, 13.883], [0.338, 1.051, 24.15], [0.338, 10.078, 22.762], [1.918, 2.75, 18.819], [7.167, 9.084, 18.865], [2.862, 1.51, 17.598], [2.028, 9.192, 20.917], [0.334, 2.302, 22.566], [3.958, 5.881, 15.414], [0.211, 1.45, 18.8], [0.441, 5.257, 20.555], [9.096, 2.533, 19.436], [9.088, 10.404, 24.576], [3.831, 2.302, 22.567], [5.526, 7.932, 19.232], [0.34, 4.83, 22.763], [2.089, 10.403, 24.577], [2.027, 3.914, 20.812], [5.585, 2.345, 24.522], [0.096, 3.961, 18.978], [3.846, 5.191, 20.538], [2.091, 5.152, 24.578], [3.838, 1.051, 24.151], [9.085, 2.345, 24.522], [3.838, 4.829, 22.763], [5.586, 7.595, 24.524], [9.088, 3.716, 23.05], [9.15, 1.234, 20.871], [7.339, 1.052, 24.149], [3.837, 10.078, 22.763], [3.827, 9.117, 18.978], [2.222, 1.184, 20.302], [5.587, 8.966, 23.052], [3.815, 10.493, 20.494], [7.333, 2.305, 22.566], [5.51, 3.949, 20.979], [1.951, 7.721, 19.159], [9.089, 5.154, 24.576], [5.237, 1.195, 19.731], [7.339, 4.831, 22.76], [2.145, 6.383, 20.762], [0.732, 10.024, 11.926], [5.612, 6.435, 20.628], [4.608, 4.053, 11.348], [9.592, 8.955, 13.192], [0.188, 6.623, 19.146], [9.053, 4.271, 20.948], [9.844, 3.316, 15.736], [10.43, 5.492, 16.906], [1.308, 2.14, 14.297], [7.271, 3.489, 19.152], [7.693, 3.77, 14.51], [6.086, 7.307, 14.854], [0.809, 9.383, 18.618], [1.954, 4.232, 17.226], [2.433, 6.695, 13.956], [2.0, 10.319, 16.603], [8.396, 9.955, 16.953], [7.702, 0.181, 12.801], [8.519, 7.321, 11.058]]}, "structure_after_r2SCAN": {"cell_angstrom": [10.5, 10.5, 30.0], "elements": "Si O O Si Si O O O O Si O O O Si O Si O Si O O O O Si O Si Si Si Si O O Si O O O Si Si Si Si O O O O Si O O O Si O O O O O O O O Si O O O O O O O O O Si O Si O Si O Si O O O Hf O O Hf O Hf Hf Hf O O Hf Hf O Hf O O O Hf O Hf O O O O O Hf Hf O O Hf O Hf O O O O O O Hf Hf O O Hf O O O O O Hf O Hf O O O Hf O Hf O O O Hf Hf O O Hf O O O O Nd O O O O O O Nd O O Sr Sr O O Nd Nd Nd Nd O", "tags": "0111101011101010110111000111001100110100100001010011111111011110001000012122112121212112222112111121222122111121111221221211222222122112121121211111111111111111111", "positions_angstrom": [[6.169, 8.598, 8.804], [1.982, 9.988, 13.765], [9.859, 3.287, 9.784], [1.872, 3.087, 13.0], [6.868, 5.576, 17.176], [3.147, 6.063, 7.045], [6.535, 5.754, 11.093], [7.966, 6.501, 6.301], [5.289, 8.206, 10.089], [7.952, 6.012, 11.814], [7.57, 5.926, 18.614], [3.481, 0.656, 8.464], [5.628, 4.478, 17.188], [1.668, 5.991, 7.735], [6.37, 8.65, 12.472], [1.436, 3.488, 6.436], [6.896, 10.166, 15.046], [5.874, 0.934, 14.862], [7.749, 8.847, 8.995], [8.606, 7.923, 15.45], [4.954, 1.422, 10.47], [1.648, 7.776, 11.746], [9.06, 3.06, 6.781], [9.16, 4.525, 7.426], [2.323, 1.757, 8.652], [10.163, 4.171, 11.093], [5.288, 5.274, 12.043], [0.985, 7.073, 10.488], [2.502, 4.258, 5.422], [5.231, 5.897, 5.645], [8.931, 7.934, 9.634], [0.542, 3.223, 12.036], [0.892, 1.212, 9.174], [1.892, 6.64, 9.214], [5.042, 8.243, 11.683], [10.421, 1.675, 14.758], [6.396, 6.218, 6.788], [3.581, 9.756, 13.68], [6.425, 4.864, 7.726], [9.197, 1.808, 7.815], [8.163, 6.488, 13.355], [5.918, 7.503, 7.644], [6.14, 3.351, 7.149], [2.119, 2.193, 7.1], [5.834, 2.175, 8.218], [2.928, 2.882, 9.64], [3.899, 4.96, 6.072], [3.938, 9.387, 12.112], [10.445, 3.09, 5.841], [4.702, 3.563, 6.4], [3.807, 8.509, 14.671], [2.952, 2.147, 12.142], [0.296, 5.646, 10.854], [2.408, 4.531, 13.288], [4.437, 6.744, 12.143], [3.912, 2.638, 10.928], [5.919, 4.941, 13.435], [9.229, 0.731, 10.44], [7.493, 2.953, 6.266], [0.091, 6.567, 14.412], [8.731, 4.563, 11.792], [10.472, 8.392, 10.002], [5.796, 1.817, 16.217], [9.209, 6.753, 8.632], [0.376, 6.528, 6.814], [5.028, 0.92, 8.883], [9.628, 1.099, 13.428], [9.854, 1.72, 9.297], [5.696, 10.062, 8.383], [9.309, 6.097, 7.184], [1.32, 4.409, 7.795], [9.304, 7.49, 14.078], [7.28, 9.721, 22.315], [5.979, 6.951, 16.974], [2.027, 1.986, 24.081], [5.531, 3.357, 22.605], [3.805, 3.522, 18.589], [1.975, 6.762, 16.747], [3.782, 5.941, 23.708], [7.797, 0.862, 18.263], [2.03, 3.356, 22.608], [7.095, 4.793, 20.166], [9.03, 8.607, 22.608], [9.085, 9.013, 20.404], [5.533, 4.795, 24.132], [7.424, 10.135, 19.963], [0.36, 10.213, 19.932], [7.279, 7.195, 22.124], [0.282, 5.942, 23.708], [0.277, 7.194, 22.124], [9.03, 7.237, 24.081], [5.57, 9.016, 20.506], [3.545, 5.185, 16.815], [5.532, 10.046, 24.131], [5.55, 2.44, 18.106], [4.366, 0.492, 14.383], [3.759, 6.306, 18.538], [8.009, 5.204, 16.13], [2.027, 7.236, 24.083], [10.534, 0.385, 15.766], [2.029, 8.606, 22.609], [7.282, 5.942, 23.707], [3.775, 7.194, 22.125], [6.539, 1.688, 13.579], [0.28, 0.693, 23.706], [0.28, 9.72, 22.318], [1.903, 2.49, 18.42], [7.105, 8.889, 18.437], [2.946, 1.224, 17.33], [1.977, 8.863, 20.472], [0.276, 1.944, 22.122], [4.028, 5.81, 15.12], [0.186, 1.185, 18.45], [0.384, 4.966, 20.135], [9.062, 2.28, 19.034], [9.03, 10.045, 24.131], [3.774, 1.944, 22.122], [5.486, 7.692, 18.823], [0.282, 4.471, 22.318], [2.031, 10.044, 24.132], [1.962, 3.614, 20.386], [5.528, 1.987, 24.077], [0.055, 3.708, 18.542], [3.805, 4.946, 20.136], [2.033, 4.794, 24.133], [3.781, 0.693, 23.706], [9.028, 1.987, 24.077], [3.781, 4.47, 22.318], [5.528, 7.236, 24.08], [9.031, 3.358, 22.606], [9.079, 0.964, 20.459], [7.281, 0.693, 23.704], [3.78, 9.72, 22.318], [3.775, 8.899, 18.497], [2.167, 0.884, 19.944], [5.53, 8.608, 22.607], [3.769, 10.233, 20.059], [7.276, 1.946, 22.121], [5.468, 3.655, 20.535], [1.88, 7.434, 18.746], [9.032, 4.796, 24.131], [5.271, 0.911, 19.408], [7.281, 4.473, 22.316], [2.082, 6.085, 20.335], [0.6, 10.017, 11.971], [5.532, 6.157, 20.214], [4.575, 4.066, 11.232], [9.534, 8.795, 13.096], [0.143, 6.343, 18.714], [9.018, 3.973, 20.534], [9.74, 2.963, 15.46], [10.453, 5.213, 16.562], [1.416, 2.144, 14.233], [7.265, 3.288, 18.764], [7.738, 3.696, 14.259], [6.017, 7.285, 14.634], [0.759, 9.12, 18.192], [1.96, 3.966, 16.825], [2.372, 6.692, 13.881], [2.102, 9.975, 16.371], [8.533, 9.797, 16.67], [7.762, 0.064, 12.568], [8.485, 7.29, 11.01]]}, "notes_on_the_results": {"known_limit": "Where our DFT code holds a lanthanide's 4f shell in the core, it uses pslibrary's PAW files with an added f projector. That projector was set by agreement with VASP, so a repeat in VASP isn't wholly independent. "}, "run_times": ["melt and quench of 2 cells with the learned potential PET-MAD, 64 runs (163 atoms): 2,033 to 6,012 s each on 4 vCPUs (AMD EPYC, Intel Xeon).", "r²SCAN relaxation in our DFT code, 127 runs (163 atoms): 137 to 803 s each on 16 vCPUs (AMD EPYC, Intel Xeon).", "HSE06 single point in our DFT code, 4 runs (163 atoms): 498 to 912 s each on 16 vCPUs (AMD EPYC, Intel Xeon)."]}